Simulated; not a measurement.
{"formula": "CdTe", "space_group": "P6_3mc", "property": "band gap", "method": {"name": "HSE06, without phonons or spin–orbit coupling, but for the values that name the coupling", "program": "dft", "known_error": "In our tests on 150 semiconductors to which it gave 1 to 4 eV, HSE06 missed the measured gap by 0.3 eV on average, and was up to about 1 eV too narrow in ionic ones."}, "notes": ["The change that spin–orbit coupling makes to the gap is from HSE06 made self-consistent with it.", "In our tests on 16 gaps under 4 eV, HSE06 with the coupling was 0.2 eV narrower than measured on average, and it can be 1 eV narrower in an ionic crystal."], "values": {"band_gap_eV": 1.61, "gap_type": "direct", "valence_top_at": "Γ", "conduction_bottom_at": "Γ", "least_direct_gap_eV": 1.61, "band_gap_with_spin_orbit_eV": 1.31, "least_direct_gap_with_spin_orbit_eV": 1.31}, "measured": ["Measured on CdTe (P63mc): band gap 1.47 eV (film, UV-Vis absorption)."], "structure": {"cell": {"a": 4.605, "c": 7.55}, "sites": [["Cd", "2b", "1/3", "2/3", 0], ["Te", "2b", "1/3", "2/3", 0.3742]], "relaxed_in": "r²SCAN+rVV10", "starting_structure": "a calculated one from the Materials Project"}, "ground_state": {"method": "r²SCAN+rVV10", "program": "dft", "energy_above_hull_meV_per_atom": 0, "band_gap_eV": 1.23, "band_gap_with_spin_orbit_eV": 0.97, "magnetic_order": "none"}, "run_times": {"this_property": ["HSE06 single point, 2 runs (4 atoms): 9 s (144 k-points) and 11 s (48 k-points) on 16 vCPUs.", "HSE06+SOC single point (4 atoms, 48 k-points): 34 s on 16 vCPUs (AMD EPYC).", "Together these used 14 vCPU-minutes."]}}